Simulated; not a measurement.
{"formula": "Rb7Au4Br", "space_group": "Cm", "property": "Mössbauer parameters", "of": {"nucleus": "197Au"}, "method": {"name": "r²SCAN", "program": "dft", "known_error": "Those of linear gold(I) were 11 to 38% too small, and those of square-planar gold(III) up to 1.9 mm/s off, most of all where the measured one is near zero."}, "notes": ["Spin–orbit coupling is left out, which can move the gradients at and beside Au. In our tests it moved some heavy elements' by next to nothing, and Bi's in Bi₂Se₃ by over half.", "The line was fitted to shifts from −1.47 to +2.45 mm/s, so one outside that range may be further off."], "caution": "Some of these results are doubtful; see the notes after them.", "structure": {"cell": {"a": 16.513, "b": 4.7, "c": 14.515, "beta": 105.9}, "sites": [["Rb", "2a", 0, 0, 0], ["Rb", "2a", 0.0599, 0, 0.2981], ["Rb", "2a", 0.2608, 0, 0.8882], ["Rb", "2a", 0.3753, 0, 0.3994], ["Rb", "2a", 0.4757, 0, 0.7031], ["Rb", "2a", 0.6833, 0, 0.5785], ["Rb", "2a", 0.761, 0, 0.1459], ["Au", "2a", 0.0213, 0, 0.5341], ["Au", "2a", 0.4149, 0, 0.1368], ["Au", "2a", 0.6212, 0, 0.9226], ["Au", "2a", 0.7179, 0, 0.3617], ["Br", "2a", 0.8537, 0, 0.7767]], "relaxed_in": "r²SCAN", "starting_structure": "a calculated one from the Alexandria database"}, "values": {"sites": {"Au1": {"isomer_shift_mm_per_s": null, "quadrupole_splitting_mm_per_s": -0.66, "Vzz_1e21_V_per_m2": -6.17, "asymmetry": 0.08, "Vzz_axis": "at 56° to its shortest bond (to Rb)"}, "Au2": {"isomer_shift_mm_per_s": null, "quadrupole_splitting_mm_per_s": -0.31, "Vzz_1e21_V_per_m2": -2.91, "asymmetry": 0.06, "Vzz_axis": "at 44° to its shortest bond (to Rb)"}, "Au3": {"isomer_shift_mm_per_s": null, "quadrupole_splitting_mm_per_s": -0.71, "Vzz_1e21_V_per_m2": -6.5, "asymmetry": 0.43, "Vzz_axis": "at 45° to its shortest bond (to Rb)"}, "Au4": {"isomer_shift_mm_per_s": null, "quadrupole_splitting_mm_per_s": 0.48, "Vzz_1e21_V_per_m2": 4.25, "asymmetry": 0.67, "Vzz_axis": "at 30° to its shortest bond (to Rb)"}}}, "ground_state": {"method": "r²SCAN", "program": "dft", "energy_above_hull_meV_per_atom": 65, "magnetic_order": "none"}, "notes_on_the_results": {"notes": ["The parameters are for atoms at rest. Velocities are for the γ ray of 77.3 keV. The splitting has the sign of eQVzz, for the ground level's tabulated quadrupole moment Q of +547 mb (Stone, IAEA, INDC(NDS)-0833, 2021). A site's number counts its element's sites in the structure's order.", "At Au1 the isomer shift comes out as +7.65 mm/s.", "At Au1, a coarser mesh of k-points changes the quadrupole splitting by 0.05 mm/s.", "At Au2 the isomer shift comes out as +7.26 mm/s.", "At Au2, a coarser mesh of k-points changes the quadrupole splitting by 0.03 mm/s.", "At Au3 the isomer shift comes out as +8.12 mm/s.", "At Au4 the isomer shift comes out as +7.93 mm/s.", "By Löwdin's projections in the DFT code, Au1's d orbitals hold 9.96 electrons, and dxy + dx²−y² − (dxz + dyz)/2 − dz² is 0.00, with z along the axis of Vzz; Au3's d orbitals hold 9.96 electrons, and dxy + dx²−y² − (dxz + dyz)/2 − dz² is 0.00, with z along the axis of Vzz; Au4's d orbitals hold 9.95 electrons, and dxy + dx²−y² − (dxz + dyz)/2 − dz² is 0.00, with z along the axis of Vzz. These counts move charge from anions to cations, so they compare only between sites with like neighbours, and to about 0.03 electron. A positive imbalance makes Vzz more positive, but uneven p orbitals, which aren't counted, often outweigh it.", "The isomer shift is against a source in Pt, from the density at the nucleus by a straight line that is fitted to the measured shifts of 12 sites. It misses those by nearly a fifth of their range, so the shift isn't given as a value."]}, "run_times": {"this_property": ["r²SCAN single point with electric field gradients (12 atoms, 400 k-points): 2.3 min on 16 vCPUs (Intel Xeon).", "r²SCAN single point with electric field gradients on a coarser k-mesh as a check (12 atoms, 180 k-points): 1.7 min on 4 vCPUs (Intel Xeon).", "r²SCAN single point (12 atoms, 192 k-points): 25 s on 16 vCPUs (AMD EPYC).", "Together these used 50 vCPU-minutes."]}}